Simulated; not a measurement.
{"formula": "RbLiBaF4", "space_group": "Cmcm", "property": "Bader charges", "method": {"name": "r²SCAN, with Bader's analysis of the density", "program": "our DFT code", "known_error": "In our tests on over 100 crystals, our DFT code's and VASP's mean charges of an element differed by 0.01 e in the median, and by about 0.3 e at most, in perchlorates, where our DFT code's match a calculation with all the electrons."}, "notes": ["A Bader charge is not an oxidation state: in a salt it's usually smaller, and in an alloy it also counts how the atoms share the space.", "Our own script averages the atoms' charges, and gives any maximum of the density on a bond between two like atoms of a non-metal or metalloid to those atoms.", "The remaining notes are on the crystal's structure and ground state.", "The gap of a halide in r²SCAN is typically 25 to 35% too narrow, by our tests."], "values": {"mean_charges_e": {"Rb": 0.88, "Li": 0.91, "Ba": 1.7, "F": -0.87}, "mean_basin_volumes_Å3": {"Rb": 22.9, "Li": 3.0, "Ba": 23.7, "F": 15.1}}, "structure": {"cell": {"a": 5.595, "b": 14.134, "c": 5.564}, "sites": [["Rb", "4c", 0, 0.1042, 0.25], ["Li", "4c", 0, 0.7651, 0.25], ["Ba", "4c", 0, 0.3783, 0.25], ["F", "4c", 0, 0.5659, 0.25], ["F", "4c", 0, 0.904, 0.25], ["F", "8d", 0.25, 0.25, 0]], "relaxed_in": "r²SCAN", "starting_structure": "a calculated one from the Alexandria database"}, "ground_state": {"method": "r²SCAN", "program": "our DFT code", "energy_above_hull_meV_per_atom": 22, "magnetic_order": "none"}, "run_times": {"this_property": ["Our DFT code, r²SCAN single point with Bader charges (14 atoms, 200 k-points): 35 s on 4 vCPUs (Intel Xeon)."]}}